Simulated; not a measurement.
{"formula": "Ba3SrNi", "space_group": "Cc", "property": "magnetic moments under pressure", "method": {"name": "r²SCAN+rVV10, from cells of slightly less and more volume with the shape and atoms relaxed, at 0 K", "program": "dft", "known_error": "In our tests of r²SCAN on three strongly magnetic metals, the net moment's fall with pressure was within 12% of the measured one in two of them, but three times too small in YFe₂, and in 29 crystals whose d ln m/d ln V was 1 or more, another meta-GGA found no magnetic order in half, and typically differed by a factor of two in the rest."}, "notes": ["Its molecules, chains or layers are only weakly bound to one another, so the modulus, and any slope per GPa, is rough."], "caution": "The crystal's structure or ground state is in some doubt; see the notes after the results.", "structure": {"cell": {"a": 8.777, "b": 17.623, "c": 7.767, "beta": 124.52}, "sites": [["Ba", "4a", 0, 0.0661, 0], ["Ba", "4a", 0.0105, 0.1937, 0.5314], ["Ba", "4a", 0.4895, 0.1881, 0.4784], ["Sr", "4a", 0.4946, 0.0655, 0.0104], ["Ni", "4a", 0.2466, 0.1838, 0.0056]], "relaxed_in": "r²SCAN+rVV10", "starting_structure": "a calculated one from the Alexandria database"}, "values": {"log_moment_slope_with_log_volume": 0.61, "hydrostatic_bulk_modulus_GPa": 11.2}, "ground_state": {"method": "r²SCAN+rVV10", "program": "dft", "energy_above_hull_meV_per_atom": 53, "magnetic_order": "antiferromagnetic"}, "notes_on_the_results": {"notes": ["With 2% less and more volume (steps of 0.02 in ln V), and the shape and atoms relaxed, in the same magnetic order, the pressure changes by +0.23 and −0.22 GPa, which is a bulk modulus of 11.2 GPa. Each 1% of volume changes a by 0.32%, b by 0.33% and c by 0.39%, and the angles too.", "The integral of the spin density's size, which is 0.35 μB per atom, changes by −1.36% when squeezed and by +1.10% when stretched, so d ln m/d ln V is 0.61.", "The remaining notes are on the crystal's structure and ground state.", "Only some starts reach its moments, and DFT often gives such a metal moments that the real one lacks, so this one's may not be real."]}, "run_times": {"this_property": ["r²SCAN+rVV10 relaxation in a fixed cell, 7 runs (20 atoms, 96 k-points, spin-polarised): from 2.9 min (1 step) to 8.7 min (3 steps) on 16 vCPUs, summing to 39 min."]}}